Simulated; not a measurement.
{"formula": "MgAl2TiO6", "space_group": "R3", "property": "large polarons", "method": {"name": "r²SCAN, by Fröhlich's model and Feynman's solution of it, from the band masses, the Born charges and the vibrations at Γ", "program": "dft", "known_error": "In our tests on six simple semiconductors and halides, the electrons' coupling lay within 20% of the value that follows from measurements in five (listed by Devreese, arXiv:cond-mat/0004497) and was half of it in CuCl (whose measured phonon we took from memory), and holes, edges of d or f bands and compounds of Pb, Bi or Po weren't tested."}, "notes": ["Masses are in electron masses, at the polar phonons' energy from each band edge, and α is the Fröhlich coupling. The model leaves out short-range forces, which can trap a carrier whatever its α.", "Here k is in the reciprocal vectors of the cell that is given.", "The remaining notes are on the crystal's structure and ground state.", "In a wide-gap oxide of Ti, V, Nb, Ta, Mo or W, the gap in r²SCAN is typically 0 to 15% below the measured edge of absorption, by our tests."], "values": {"electron_frohlich_coupling": null, "electron_polaron_binding_meV": null, "electron_polaron_mass_m_e": null, "hole_frohlich_coupling": 4.15, "hole_polaron_binding_meV": 419, "hole_polaron_mass_m_e": 12, "mean_longitudinal_polar_phonon_meV": 95}, "structure": {"cell": {"a": 4.918, "c": 13.263}, "sites": [["Mg", "3a", 0, 0, 0], ["Al", "3a", 0, 0, 0.2132], ["Al", "3a", 0, 0, 0.7088], ["Ti", "3a", 0, 0, 0.5036], ["O", "9b", 0.03, 0.3474, 0.7814], ["O", "9b", 0.0552, 0.7004, 0.2782]], "relaxed_in": "r²SCAN", "starting_structure": "a calculated one from the Alexandria database"}, "ground_state": {"method": "r²SCAN", "program": "dft", "energy_above_hull_meV_per_atom": 46, "magnetic_order": "none"}, "notes_on_the_results": {"notes": ["ε∞ is 3.88 and ε₀ is 14.2, and 1/ε∞ − 1/ε₀, as a mean over directions, is 0.188. The longitudinal polar modes that screen most lie between 74 and 104 meV.", "Electrons, at the zone-boundary point k = (0.5, 0, 0.5): the conductivity mass is 8.4, and α uses ⟨√m⟩² = 9.4. Summed over the polar modes, α is 6.96, and with a mean phonon of 95 meV the length √(ħ/2mω) is 2.1 Å. The polaron is bound by 764 meV, and its mass is 260. With the band's anisotropy, the coupling adds to the polaron's mass, to first order, as α = 10.03 would in a round band. By direction and band, the masses run from about 2.2 to 56 or more, so one mass stands for them only roughly. The polaron's binding and mass are unsure, since so strongly coupled a carrier may well trap itself and hop, which a large polaron's model doesn't describe. Many carriers would lie further from the edge than the band was followed, so the conductivity mass and the polaron's mass are rough. None of these numbers for the electrons counts as a value, since in r²SCAN another valley at a point near k = (0.57, −0.13, 0.24), or a flat stretch of the band, lies within 0.05 eV of their edge, and the model leaves that out.", "Holes, at a point near k = (0, 0, 0.44): the conductivity mass is 4.0, and α uses ⟨√m⟩² = 3.3. Summed over the polar modes, α is 4.15, and with a mean phonon of 95 meV the length √(ħ/2mω) is 3.5 Å. The polaron is bound by 419 meV, and its mass is 12. By direction and band, the masses run from about 2.4 to 8.1 or more, so one mass stands for them only roughly. So heavy a carrier, with so short a length, may really be a small polaron, which this model doesn't describe. Another valley at a point near k = (0, 0.5, 1), 0.12 eV further from the gap, is left out.", "Each band within 0.12 eV of an edge is calculated out to 0.4 Å⁻¹ from it, and interpolated smoothly between the calculated directions. The conductivity mass is from the carriers' mean squared speed in those bands, by Boltzmann's weights. Their kT is set to two fifths of the phonons' energy, so that a parabolic band's current would be carried at that energy.", "For the coupling and the range of masses, a band is taken as a parabola in each direction, which understates α and the polaron's mass where it flattens further out. Where it doesn't reach the phonons' energy, the parabola is fitted where it comes nearest to that, and is rough. In the coupling, a split-off band counts by its Boltzmann factor at 300 K, or is left out if it's over 0.04 eV away and flat in some direction. A polaron's mass is the conductivity mass times the factor that Feynman's whole solution gives for the ellipsoid that best fits its band."]}, "run_times": {"this_property": ["r²SCAN DFPT Γ-point phonons, permittivity and Born charges with their ground state (10 atoms, 100 k-points, further k-points of its own for the field's response): 15 s on 16 vCPUs (Intel Xeon).", "r²SCAN single point with band energies, 8 runs (10 atoms, 100 k-points): from 7 s (bands at 1 k-point) to 22 s (bands at 189 k-points) on 4 vCPUs (Intel Xeon), summing to 89 s.", "r²SCAN single point with band energies, 8 runs (10 atoms, 100 k-points, bands at 15 k-points): 5 to 25 s each on 4 vCPUs (Intel Xeon), summing to 97 s.", "Together these used 16 vCPU-minutes."]}}